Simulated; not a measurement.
{"formula": "Cr3Al", "space_group": "Pm-3n", "property": "relaxed structure and formation energy", "method": {"name": "r²SCAN", "program": "dft", "known_error": "On magnetic metals in our tests, it missed measured formation enthalpies by 0.08 eV per atom and volumes by 2% on average. Its competing phases and elements may have used any of our builds. Put on one zero, their energies agreed within 0.13 meV per atom in nine of ten, but about one magnetic run in fifty ended in another state."}, "notes": ["A learned potential took the relaxation's first steps, and DFT finished it. No distortion of lower symmetry was looked for, except any that an order of spins or orbitals brings, so the crystal may be unstable against one.", "The hull is built from a list of measured and predicted phases of these elements, in the same method. Most of those were relaxed by a learned potential and then loosely by DFT, which in a few left the potential's cell as it was.", "In our tests the cohesive energies of 22 transition metals missed by 0.4 eV per atom on average, and a compound carries its elements' errors in proportion.", "The states at the Fermi level are averaged over about 0.1 eV.", "The formation energy is relative to antiferromagnetic bcc Cr and fcc Al.", "Our list of phases has no other structure of this formula, so none was compared.", "r²SCAN puts the magnetic metals Cr, Fe and Co too low in energy beside many of their compounds, so one that has been made can seem unstable, most of all where that element is among its competing phases. In our tests, the formation energies of CoSb, Co₂P, Zr₂Co, HfCo₂, FeGe, FeSi and Cr₃Si lay about 0.1 to 0.2 eV per atom above measured ones, but those of Pt's alloys with Cr or Fe (CrPt₃, FePt, FePt₃ and Fe₃Pt) lay about as far below.", "r²SCAN can give a metal moments that are too large, or that the real one lacks, and can choose the wrong order.", "r²SCAN's large moments on Cr made several metals' volumes over 5% too large in our tests."], "caution": "Some of these results are doubtful; see the notes after them.", "values": {"formation_energy_eV_per_atom": 0.008, "energy_above_hull_meV_per_atom": 141, "cohesive_energy_eV_per_atom": 3.51, "band_gap_eV": 0.0, "states_at_fermi_level_per_eV_per_atom": 0.37, "unenhanced_sommerfeld_coefficient_mJ_per_K2_per_mol_of_atoms": 0.86, "density_g_per_cm3": 5.23, "volume_Å3_per_atom": 14.53, "magnetic_order": "antiferromagnetic", "kind_of_order_is_decided_in_this_method": true, "net_moment_μB_per_formula_unit": 0.0, "dimensions_of_bonding": 3, "is_polar": false, "nearest_neighbours_Å": {"Cr–Cr": 2.44, "Cr–Al": 2.73}, "neighbours": {"Cr": "10 Cr (2 at 2.44 and 8 at 2.99 Å) and 4 Al at 2.73 Å", "Al": "12 Cr at 2.73 Å [icosahedron]"}, "lowest_mixture_of_other_formulas": [{"formula": "Cr4Al", "space_group": "I4/m", "share_of_atoms": 0.833, "formation_energy_eV_per_atom": -0.113, "structure_is_from": "Alexandria"}, {"formula": "CrAl", "space_group": "Pm-3m", "share_of_atoms": 0.167, "formation_energy_eV_per_atom": -0.232, "structure_is_by_analogy": true}], "energy_above_that_mixture_meV_per_atom": 141}, "structure": {"cell": {"a": 4.88}, "sites": [["Cr", "6c", 0.25, 0, 0.5], ["Al", "2a", 0, 0, 0]], "relaxed_in": "r²SCAN", "before_relaxation": {"source": "a calculated one from the Alexandria database", "space_group": "Pm-3n", "cell": {"a": 4.597}, "sites": [["Cr", "6c", 0.25, 0, 0.5], ["Al", "2a", 0, 0, 0]]}}, "notes_on_the_results": {"notes": ["In its magnetic order, a distortion strains the crystal by up to 0.6% and shifts atoms by up to 0.09 Å, which is averaged out in the structure that is given."]}, "run_times": {"relaxation_and_ground_state": ["The learned potential PET-OMat, first guess at the structure, which DFT may not use (8 atoms): 10 s on 4 vCPUs (AMD EPYC).", "r²SCAN single point, 23 runs: from 3 s (8 atoms, 500 k-points, light settings) to 78 s (16 atoms, 250 k-points, spin-polarised, light settings) on 4 vCPUs, summing to 7.0 min.", "r²SCAN single point, 5 runs (16 atoms, spin-polarised, light settings): from 4 s to 10 s (both of those: 6×6×6 k-mesh) on 16 vCPUs, summing to 40 s.", "r²SCAN relaxation, 5 runs (8 atoms, 500 k-points): from 4 s (2 steps) to 50 s (spin-polarised, 2 steps) on 4 vCPUs, summing to 1.8 min.", "r²SCAN relaxation, 3 runs (spin-polarised): from 12 s (8 atoms, 500 k-points, 9 steps) to 35 s (8 atoms, 500 k-points, 13 steps) on 16 vCPUs, summing to 66 s.", "r²SCAN single point, 4 runs (8 atoms, spin-polarised, light settings): from 12 s to 22 s (both of those: 500 k-points) on 4 vCPUs (AMD EPYC), summing to 64 s.", "r²SCAN single point, 2 runs (16 atoms, spin-polarised): 9 s (6×6×6 k-mesh, light settings) and 10 s (7×7×7 k-mesh) on 16 vCPUs (AMD EPYC).", "r²SCAN relaxation (16 atoms, 6×6×6 k-mesh, spin-polarised, 10 steps): 22 s on 16 vCPUs (AMD EPYC).", "r²SCAN single point with band energies (8 atoms, 686 k-points, bands at 213 k-points, spin-polarised): 65 s on 4 vCPUs (Intel Xeon).", "Together these used 83 vCPU-minutes."]}}